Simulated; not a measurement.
{"formula": "Y3Fe7Ga2", "space_group": "R-3m", "property": "Bader charges", "method": {"name": "r²SCAN, with Bader's analysis of the density", "program": "our DFT code", "known_error": "In our tests on over 100 crystals, our DFT code's and VASP's mean charges of an element differed by 0.01 e in the median, and by about 0.3 e at most, in perchlorates, where our DFT code's match a calculation with all the electrons."}, "notes": ["Sites are numbered by element in the order of the structure's list, and are given only where an element's atoms differ by 0.05 e or more.", "A Bader charge is not an oxidation state: in a salt it's usually smaller, and in an alloy it also counts how the atoms share the space.", "Our own script averages the atoms' charges, and gives any maximum of the density on a bond between two like atoms of a non-metal or metalloid to those atoms.", "Electrons between the atoms, as in an electride, count as an atom's unless the density has a maximum there.", "The remaining notes are on the crystal's structure and ground state.", "r²SCAN puts the magnetic metals Cr, Fe and Co too low in energy beside many of their compounds, so one that has been made can seem unstable, most of all where that element is among its competing phases.", "r²SCAN can give a metal moments that are too large, or that the real one lacks, and can choose the wrong order."], "values": {"mean_charges_e": {"Y": 1.51, "Fe": -0.5, "Ga": -0.52}, "charges_of_unlike_sites_e": {"Y1": 1.6, "Y2": 1.47, "Fe1": -0.58, "Fe2": -0.49}, "mean_basin_volumes_Å3": {"Y": 15.3, "Fe": 16.4, "Ga": 16.7}}, "structure": {"cell": {"a": 5.232, "c": 24.616}, "sites": [["Y", "3a", 0, 0, 0], ["Y", "6c", 0, 0, 0.1411], ["Fe", "3b", 0, 0, 0.5], ["Fe", "18h", 0.1695, 0.8305, 0.2505], ["Ga", "6c", 0, 0, 0.3318]], "relaxed_in": "r²SCAN", "starting_structure": "a guess, made by putting other elements into a known structure and scaling its cell"}, "ground_state": {"method": "r²SCAN", "program": "our DFT code", "energy_above_hull_meV_per_atom": 121, "magnetic_order": "ferromagnetic"}, "run_times": {"this_property": ["Our DFT code, r²SCAN single point with Bader charges (12 atoms, 512 k-points, spin-polarised): 35 s on 16 vCPUs (AMD EPYC)."]}}